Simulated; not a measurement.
{"formula": "K3AcSc2Te6", "space_group": "C2/m", "property": "orbital make-up of the electronic states", "method": {"name": "r²SCAN+rVV10, with Löwdin's projections of the states", "program": "our DFT code", "known_error": "In our tests on 61 crystals, our DFT code and VASP agreed within 0.05 eV on a centre and 1 point on a share nine times in ten, but another choice of orbitals often changes a share by 10 to 60% of itself, and typically moves a centre by 0.1 eV, or by 0.3 for an early metal's d and 0.7 for a metal's p."}, "notes": ["Our DFT code projects the states on free atoms' orbitals, made orthogonal by Löwdin's method, and our own script averages over energy, so counts and shares are approximate.", "A shell's centre is the mean energy of the middle 80% of its filled states, over all its element's atoms, and its marks are the means around their 10% and 90% points. Its count includes its share of the bonds, so a formally empty shell has one too.", "Energies are from the valence-band top, and states are counted down to −12 eV, or −17 for K 3p, Sc 3d, Ac 6d, Te 5s and Te 5p. A shell may have gaps between its marks, so its centre is a mean and needn't be a level. Weight in a distant band can pull a mark far out, and the centre too.", "The shares of the highest filled and the lowest empty state are means over any states that are degenerate with them. Those within 0.3 eV can differ, since a flatter band nearby can outweigh that state.", "The rest of the states lies in shells that aren't named, such as most elements' outer s, or in no orbital, as between the atoms. Most metals' empty p shells aren't projected on, so their neighbours' counts and shares take in part of that weight.", "The d shells of Sc and Ac are wide enough to take in part of the neighbours' states, so their weight in the filled states can be too high.", "The f shell of Ac is empty in the free atom, so its count is mixed in from other states, and its weight in the filled states depends much on the projection.", "These states are calculated without spin–orbit coupling, which would split Te 5p.", "The remaining notes are on the crystal's structure and ground state.", "The gap in r²SCAN+rVV10 is typically 20 to 30% too narrow, by our tests.", "With spin–orbit coupling a gap in r²SCAN+rVV10 is usually too narrow, so it needn't be nearer the real one than the gap without."], "values": {"filled_shells": {"K 3p": {"electrons_per_atom": 6.0, "centre_eV": -13.86, "lower_mark_eV": -13.9, "upper_mark_eV": -13.8}, "Sc 3d": {"electrons_per_atom": 1.6, "centre_eV": -1.75, "lower_mark_eV": null, "upper_mark_eV": -1.0}, "Ac 6d": {"electrons_per_atom": 1.9, "centre_eV": null, "lower_mark_eV": null, "upper_mark_eV": -1.1}, "Ac 5f": {"electrons_per_atom": 0.5, "centre_eV": -2.47, "lower_mark_eV": -9.9, "upper_mark_eV": -0.5}, "Te 5s": {"electrons_per_atom": 1.7, "centre_eV": -10.08, "lower_mark_eV": -10.5, "upper_mark_eV": -9.6}, "Te 5p": {"electrons_per_atom": 4.8, "centre_eV": -1.68, "lower_mark_eV": -2.9, "upper_mark_eV": -0.7}}, "shares_within_0.3_eV_of_the_valence_band_top_percent": {"Te 5p": 90, "Ac 5f": 3, "Sc 3d": 3, "Ac 6d": 1, "the rest": 2}, "shares_within_0.3_eV_of_the_conduction_band_bottom_percent": {"Sc 3d": 66, "Ac 6d": 17, "Te 5p": 6, "Te 5s": 1, "Ac 5f": 1, "the rest": 10}, "shares_of_the_highest_filled_state_percent": {"Te 5p": 93, "Ac 5f": 4, "Sc 3d": 1, "the rest": 1}, "shares_of_the_lowest_empty_state_percent": {"Sc 3d": 61, "Ac 6d": 21, "Te 5p": 4, "Te 5s": 1, "the rest": 13}}, "structure": {"cell": {"a": 7.735, "b": 13.408, "c": 8.511, "beta": 107.89}, "sites": [["K", "2a", 0, 0, 0], ["K", "4g", 0, 0.3424, 0], ["Sc", "4h", 0, 0.168, 0.5], ["Ac", "2d", 0, 0.5, 0.5], ["Te", "4i", 0.2057, 0, 0.7059], ["Te", "8j", 0.2479, 0.1816, 0.2909]], "relaxed_in": "r²SCAN+rVV10", "starting_structure": "a calculated one from the Alexandria database"}, "ground_state": {"method": "r²SCAN+rVV10", "program": "our DFT code", "energy_above_hull_meV_per_atom": 30, "magnetic_order": "none"}, "notes_on_the_results": {"notes": ["Part of Ac 6d lies far down, among the s bands, which pull its lower mark down to −10.2 eV, and can pull its centre too, which comes out at −3.02 eV, so neither is given as a value.", "Part of Sc 3d lies far down, among the s bands, which pull its lower mark down to −5.8 eV, so that isn't given as a value.", "The highest energy at which K 3p holds most of the states is −13.80 eV, and the next band begins 2.90 eV above that."]}, "run_times": {"this_property": ["Our DFT code, r²SCAN+rVV10 single point with density of states (12 atoms, 48 k-points, 567-point k-mesh for the density of states): 73 s on 16 vCPUs (Intel Xeon)."]}}